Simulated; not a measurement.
{"formula": "ScNiSb", "space_group": "F-43m", "property": "surface energy and band edges", "of": {"face": "(1 0 0)", "terminations": ["Ni, with ScSb at 1.52 Å beneath it as cut", "ScSb, with Ni at 1.52 Å beneath it as cut"]}, "method": {"name": "r²SCAN on a slab, with HSE06 for the band edges that are marked so", "program": "dft", "known_error": "In our tests on ten faces, ionisation energies were on average 0.4 eV off in HSE06 and 0.8 in r²SCAN, and up to 1.1 and 1.7 too low (MgO), and seven faces' affinities 0.3 and 0.4 eV off on average, and up to 0.9 and 1.2; the surface energy is untested."}, "notes": ["The slab has no spin, so any moment that Ni would take up at the face is left out.", "The band edges given are the crystal's own.", "The surface stress is rough: in our test on one face of a metal, it went from 0.8 to 1.9 N/m with the mesh and the thickness.", "The cut breaks 10.8 Ni–Sb (2.63 Å), 10.8 Sc–Ni (2.63 Å) and 10.8 Sc–Sb (3.04 Å) bonds per nm², for the two new faces together.", "The slab's two sides differ, so its energy and stress are their means, and any pair of numbers is in the order of the terminations.", "The slab is bare and stoichiometric. A learned potential (PET-OMat) chose its cut and starting positions, from which r²SCAN relaxed it, with its middle held. A reconstruction may have been missed.", "The values leave out spin–orbit coupling."], "caution": "Some of these results are doubtful; see the notes after them.", "structure": {"cell": {"a": 6.077}, "sites": [["Sc", "4a", 0, 0, 0], ["Ni", "4c", 0.25, 0.25, 0.25], ["Sb", "4b", 0.5, 0.5, 0.5]], "relaxed_in": "r²SCAN", "starting_structure": "a calculated one from the Materials Project", "slab": {"atoms": 21, "thickness_A": 21.3, "surface_cell": {"a": 4.3, "b": 4.3, "gamma": 90.0}}}, "values": {"mean_surface_energy_J_per_m2": 1.57, "ionisation_energy_eV": [3.76, 3.71], "electron_affinity_eV": [3.4, 3.35], "ionisation_energy_hse06_eV": [3.68, 3.71], "electron_affinity_hse06_eV": [3.28, 3.32], "work_function_eV": [3.45, 3.41], "mean_tensile_surface_stress_averaged_over_directions_N_per_m": 0.5, "outer_atoms_move_out_from_slab_middle_A": [{"Ni": -0.28}, {"Sc": -0.05, "Sb": 0.05}]}, "ground_state": {"method": "r²SCAN", "program": "dft", "energy_above_hull_meV_per_atom": 0, "magnetic_order": "none"}, "notes_on_the_results": {"notes": ["The slab has no gap, because its faces have states of their own or charge passes between them. Moments or a larger reconstruction could open a gap and lower the energy.", "HSE06 was run on a mesh that is coarse for a slab with no gap, so its band edges are less sure.", "Another cut of this face gives 1.55 J/m².", "The remaining notes are on the crystal's structure and ground state.", "Without spin–orbit coupling, a narrow gap in r²SCAN of a compound of Sb, Te, Hg or Tl can be too wide as well as too narrow."]}, "run_times": {"this_property": ["The learned potential PET-OMat, first guess at the structure, which DFT may not use (3 atoms): 9 s on 4 vCPUs (AMD EPYC).", "The learned potential PET-OMat, screening and relaxations of candidate slabs, 3 runs (at most 128 atoms): from 15 s (1 face) to 64 s (7 faces) on 16 vCPUs, summing to 1.7 min.", "r²SCAN relaxation in a fixed cell, 9 runs (cell with vacuum): from 13 s (12 atoms, 81 k-points, 3 steps) to 39 s (30 atoms, 16 k-points, 4 steps) on 16 vCPUs (AMD EPYC), summing to 4.2 min.", "r²SCAN relaxation in a fixed cell (12 atoms, 36 k-points, cell with vacuum, 4 steps): 48 s on 4 vCPUs (Intel Xeon).", "r²SCAN single point, 14 runs: from 11 s (3 atoms, 490 k-points) to 1.9 min (21 atoms, 35 k-points, cell with vacuum) on 4 vCPUs, summing to 7.9 min.", "r²SCAN single point, 8 runs (cell with vacuum): from 21 s (30 atoms, 25 k-points) to 42 s (42 atoms, 25 k-points) on 16 vCPUs (AMD EPYC), summing to 4.0 min.", "r²SCAN single point with band energies, 2 runs (cell with vacuum): 52 s (42 atoms, 25 k-points, bands at 16 k-points) and 71 s (30 atoms, 35 k-points, bands at 26 k-points) on 16 vCPUs (AMD EPYC).", "r²SCAN single point with band energies (3 atoms, 7×7×7 k-mesh, bands at 1 k-point): 4 s on 4 vCPUs (AMD EPYC).", "HSE06 single point with band energies (3 atoms, 7×7×7 k-mesh, bands at 2 k-points): 18 s on 16 vCPUs (AMD EPYC).", "HSE06 single point, 4 runs (cell with vacuum): from 80 s (12 atoms, 25 k-points) to 17 min (30 atoms, 9 k-points) on 16 vCPUs (AMD EPYC), summing to 27 min.", "Together these used 11 vCPU-hours.", "These runs were for 4 cuts of its faces together."]}}